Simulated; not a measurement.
{"formula": "Ti2Ir2BiSb", "space_group": "Pm", "property": "Bader charges", "method": {"name": "r²SCAN, with Bader's analysis of the density", "program": "our DFT code", "known_error": "In our tests on over 100 crystals, our DFT code's and VASP's mean charges of an element differed by 0.01 e in the median, and by about 0.3 e at most, in perchlorates, where our DFT code's match a calculation with all the electrons."}, "notes": ["A Bader charge is not an oxidation state: in a salt it's usually smaller, and in an alloy it also counts how the atoms share the space.", "Our own script averages the atoms' charges, and gives any maximum of the density on a bond between two like atoms of a non-metal or metalloid to those atoms.", "The values leave out spin–orbit coupling.", "The remaining notes are on the crystal's structure and ground state.", "With spin–orbit coupling a gap in r²SCAN is usually too narrow, so it needn't be nearer the real one than the gap without."], "caution": "The crystal's structure or ground state is in some doubt; see the notes after the results.", "structure": {"cell": {"a": 10.741, "b": 4.38, "c": 10.758, "beta": 109.5}, "sites": [["Ti", "1a", 0, 0, 0], ["Ti", "1a", 0.246, 0, 0.7508], ["Ti", "1a", 0.497, 0, 0.503], ["Ti", "1a", 0.7477, 0, 0.2569], ["Ti", "1b", 0.1228, 0.5, 0.3825], ["Ti", "1b", 0.3727, 0.5, 0.1272], ["Ti", "1b", 0.6209, 0.5, 0.8759], ["Ti", "1b", 0.8743, 0.5, 0.6267], ["Ir", "1a", 0.0021, 0, 0.7515], ["Ir", "1a", 0.2452, 0, 0.507], ["Ir", "1a", 0.5034, 0, 0.2582], ["Ir", "1a", 0.7473, 0, 0.0021], ["Ir", "1b", 0.1246, 0.5, 0.1211], ["Ir", "1b", 0.368, 0.5, 0.8726], ["Ir", "1b", 0.6163, 0.5, 0.6226], ["Ir", "1b", 0.8735, 0.5, 0.3851], ["Bi", "1a", 0.2482, 0, 0.2545], ["Bi", "1a", 0.4966, 0, 0.003], ["Bi", "1a", 0.7481, 0, 0.7512], ["Bi", "1b", 0.8746, 0.5, 0.1305], ["Sb", "1a", 0.9972, 0, 0.5034], ["Sb", "1b", 0.1225, 0.5, 0.8752], ["Sb", "1b", 0.3713, 0.5, 0.6272], ["Sb", "1b", 0.6229, 0.5, 0.3789]], "relaxed_in": "r²SCAN", "starting_structure": "a calculated one from the Open Quantum Materials Database"}, "values": {"mean_charges_e": {"Ti": 1.5, "Ir": -1.65, "Bi": 0.11, "Sb": 0.2}, "mean_basin_volumes_Å3": {"Ti": 11.0, "Ir": 25.1, "Bi": 24.5, "Sb": 22.5}}, "ground_state": {"method": "r²SCAN", "program": "our DFT code", "energy_above_hull_meV_per_atom": 40, "magnetic_order": "none"}, "notes_on_the_results": {"notes": ["The remaining notes are on the crystal's structure and ground state.", "The ground state's band edges weren't searched for again with spin–orbit coupling, so its gap with that may be too wide.", "Without spin–orbit coupling, a narrow gap in r²SCAN of a compound of Sb, Te, Hg or Tl can be too wide as well as too narrow."]}, "run_times": {"this_property": ["Our DFT code, r²SCAN single point with Bader charges (24 atoms, 84 k-points): 43 s on 16 vCPUs (AMD EPYC)."]}}